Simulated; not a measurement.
{"series": "On surfaces of AlF₃, a metal atom takes 2 tfac in exchange for the surface's halide", "what_changes": "the face or the site", "about": "These values are gathered from the members' own records, and the series may have further members that aren't given here. A pair of members is compared in the methods that have both. The methods disagree on it if two put it in opposite orders, each by more than any stated margin, and it's otherwise too close to tell if one is within that margin. Signs are counted likewise. A percentage is null where the mean size is within the margin. Agreement between methods doesn't show that they're right.", "quantities": [{"quantity": "the energy to take up the last ligand from its acid, in eV", "methods_and_checks": ["A model of a step in thermal atomic layer etching. Materials and reagents are varied systematically, so this pair needn't be a known or workable etch. Each value is the energy of its equation's right side less the left, so a large positive one is a very unfavourable step. What isn't in square brackets is a gas. Each gas is the one written molecule, though some would condense or form dimers, as those of Al and Ga do strongly. Plane-wave PAW DFT, with no zero-point terms. Learned potentials proposed the structures, r²SCAN+rVV10 converged them, and any other method is a single point on those. RPBE has no dispersion term, so can put a state that dispersion binds, as it does a large adsorbed molecule, far too high. This sort missed our check against the temperatures at which chlorosilanes and TiCl₄ begin to etch fluoride powders, which tests only an order. Over 17 cases, the energy of an atom's whole removal from one flat face in r²SCAN+rVV10 put 28 of 38 like pairs (74%) in the measured order, where the mark was 75% and chance gives 50%. Those cases rest on seven slabs, and no other ligand or sort of surface was tested. With two or more ligands on the atom, one search alone can miss a far lower form. "], "members": [{"member": "α-AlF₃(01-12) at its fivefold site", "note": "[Al with 1 tfac] + Htfac → [Al with 2 tfac] + HF. tfac is trifluoroacetylacetonate. By a learned potential, the surface with 2 tfac on its Al atom and 2 F fewer is metastable by about 1.9 eV.", "r²SCAN+rVV10": 0.74, "HSE06-D3(BJ)": 0.85, "rev-vdW-DF2": 0.87, "RPBE": 2.11, "ωB97M-V": 0.59}, {"member": "α-AlF₃(01-12) at its sixfold site", "note": "[Al with 1 tfac] + Htfac → [Al with 2 tfac] + HF. tfac is trifluoroacetylacetonate. By a learned potential, the surface with 2 tfac on its Al atom and 2 F fewer is metastable by about 1.2 eV.", "r²SCAN+rVV10": 0.01, "HSE06-D3(BJ)": 0.31, "rev-vdW-DF2": 0.28, "RPBE": 1.8, "ωB97M-V": -0.07}, {"member": "α-AlF₃(01-12) with one added AlF₃ unit", "note": "[Al with 1 tfac] + Htfac → [Al with 2 tfac] + HF. tfac is trifluoroacetylacetonate.", "r²SCAN+rVV10": -0.83, "HSE06-D3(BJ)": -0.64, "rev-vdW-DF2": -0.56, "ωB97M-V": -0.87}]}, {"quantity": "the energy for the atom to leave with its ligands, in eV", "methods_and_checks": ["A model of a step in thermal atomic layer etching. Materials and reagents are varied systematically, so this pair needn't be a known or workable etch. Each value is the energy of its equation's right side less the left, so a large positive one is a very unfavourable step. What isn't in square brackets is a gas. Each gas is the one written molecule, though some would condense or form dimers, as those of Al and Ga do strongly. Plane-wave PAW DFT, with no zero-point terms. Learned potentials proposed the structures, r²SCAN+rVV10 converged them, and any other method is a single point on those. RPBE has no dispersion term, so can put a state that dispersion binds, as it does a large adsorbed molecule, far too high. This sort missed our check against the temperatures at which chlorosilanes and TiCl₄ begin to etch fluoride powders, which tests only an order. Over 17 cases, the energy of an atom's whole removal from one flat face in r²SCAN+rVV10 put 28 of 38 like pairs (74%) in the measured order, where the mark was 75% and chance gives 50%. Those cases rest on seven slabs, and no other ligand or sort of surface was tested. With two or more ligands on the atom, one search alone can miss a far lower form. "], "members": [{"member": "α-AlF₃(01-12) at its fivefold site", "note": "[Al with 2 tfac] → [vacancy] + AlF(tfac)₂. By a learned potential, the surface with 2 tfac on its Al atom and 2 F fewer is metastable by about 1.9 eV. In r²SCAN+rVV10 the vacancy can heal by 0.7 eV.", "r²SCAN+rVV10": 5.36, "HSE06-D3(BJ)": 4.54, "rev-vdW-DF2": 4.18, "RPBE": 0.54, "ωB97M-V": 5.2}, {"member": "α-AlF₃(01-12) at its sixfold site", "note": "[Al with 2 tfac] → [vacancy] + AlF(tfac)₂. By a learned potential, the surface with 2 tfac on its Al atom and 2 F fewer is metastable by about 1.2 eV. In r²SCAN+rVV10 the vacancy can heal by 0.8 eV.", "r²SCAN+rVV10": 6.15, "HSE06-D3(BJ)": 5.14, "rev-vdW-DF2": 4.82, "RPBE": 0.94, "ωB97M-V": 5.93}, {"member": "α-AlF₃(01-12) with one added AlF₃ unit", "note": "[Al with 2 tfac] → [vacancy] + AlF(tfac)₂.", "r²SCAN+rVV10": 4.08, "HSE06-D3(BJ)": 3.4, "rev-vdW-DF2": 3.2, "RPBE": 0.56, "ωB97M-V": 3.89}], "agreement": {"margin": 0.03, "all methods but RPBE": {"on_each_member's_sign": {"agree": 3, "disagree": 0}, "on_each_pair's_order": {"agree": 3, "disagree": 0}}, "all methods": {"on_each_member's_sign": {"agree": 3, "disagree": 0}, "on_each_pair's_order": {"agree": 2, "disagree": 0, "too_close_to_tell": 1}}, "HSE06-D3(BJ) against r²SCAN+rVV10": {"on_each_member's_sign": {"agree": 3, "disagree": 0}, "on_each_pair's_order": {"agree": 3, "disagree": 0}, "mean_difference": -0.837, "mean_absolute_difference_as_percent_of_the_mean_size": 16.1, "mean_absolute_difference_in_changes_between_members_as_percent_of_their_mean_size": 15.9}, "rev-vdW-DF2 against r²SCAN+rVV10": {"on_each_member's_sign": {"agree": 3, "disagree": 0}, "on_each_pair's_order": {"agree": 3, "disagree": 0}, "mean_difference": -1.13, "mean_absolute_difference_as_percent_of_the_mean_size": 21.7, "mean_absolute_difference_in_changes_between_members_as_percent_of_their_mean_size": 21.7}, "ωB97M-V against r²SCAN+rVV10": {"on_each_member's_sign": {"agree": 3, "disagree": 0}, "on_each_pair's_order": {"agree": 3, "disagree": 0}, "mean_difference": -0.19, "mean_absolute_difference_as_percent_of_the_mean_size": 3.7, "mean_absolute_difference_in_changes_between_members_as_percent_of_their_mean_size": 2.9}, "RPBE against r²SCAN+rVV10": {"on_each_member's_sign": {"agree": 3, "disagree": 0}, "on_each_pair's_order": {"agree": 2, "disagree": 0, "too_close_to_tell": 1}, "mean_difference": -4.52, "mean_absolute_difference_as_percent_of_the_mean_size": 86.9, "mean_absolute_difference_in_changes_between_members_as_percent_of_their_mean_size": 81.6}}}, {"quantity": "the energy of the whole removal from this site, in eV", "methods_and_checks": ["A model of a step in thermal atomic layer etching. Materials and reagents are varied systematically, so this pair needn't be a known or workable etch. Each value is the energy of its equation's right side less the left, so a large positive one is a very unfavourable step. What isn't in square brackets is a gas. Each gas is the one written molecule, though some would condense or form dimers, as those of Al and Ga do strongly. Plane-wave PAW DFT, with no zero-point terms. Learned potentials proposed the structures, r²SCAN+rVV10 converged them, and any other method is a single point on those. RPBE has no dispersion term, so can put a state that dispersion binds, as it does a large adsorbed molecule, far too high. This sort missed our check against the temperatures at which chlorosilanes and TiCl₄ begin to etch fluoride powders, which tests only an order. Over 17 cases, the energy of an atom's whole removal from one flat face in r²SCAN+rVV10 put 28 of 38 like pairs (74%) in the measured order, where the mark was 75% and chance gives 50%. Those cases rest on seven slabs, and no other ligand or sort of surface was tested. With two or more ligands on the atom, one search alone can miss a far lower form. "], "members": [{"member": "α-AlF₃(01-12) at its fivefold site", "note": "[surface] + 2 Htfac → [vacancy] + AlF(tfac)₂ + 2 HF. In r²SCAN+rVV10 the vacancy can heal by 0.7 eV.", "r²SCAN+rVV10": 4.63, "HSE06-D3(BJ)": 4.17, "rev-vdW-DF2": 3.94, "RPBE": 2.79, "ωB97M-V": 4.31}, {"member": "α-AlF₃(01-12) at its sixfold site", "note": "[surface] + 2 Htfac → [vacancy] + AlF(tfac)₂ + 2 HF. In r²SCAN+rVV10 the vacancy can heal by 0.8 eV.", "r²SCAN+rVV10": 4.69, "HSE06-D3(BJ)": 4.24, "rev-vdW-DF2": 4.0, "RPBE": 2.87, "ωB97M-V": 4.37}, {"member": "α-AlF₃(01-12) with one added AlF₃ unit", "note": "[surface] + 2 Htfac → [vacancy] + AlF(tfac)₂ + 2 HF.", "r²SCAN+rVV10": 2.45, "HSE06-D3(BJ)": 2.13, "rev-vdW-DF2": 2.03, "RPBE": 1.36, "ωB97M-V": 2.16}], "agreement": {"margin": 0.03, "all methods but RPBE": {"on_each_member's_sign": {"agree": 3, "disagree": 0}, "on_each_pair's_order": {"agree": 3, "disagree": 0}}, "all methods": {"on_each_member's_sign": {"agree": 3, "disagree": 0}, "on_each_pair's_order": {"agree": 3, "disagree": 0}}, "HSE06-D3(BJ) against r²SCAN+rVV10": {"on_each_member's_sign": {"agree": 3, "disagree": 0}, "on_each_pair's_order": {"agree": 3, "disagree": 0}, "mean_difference": -0.41, "mean_absolute_difference_as_percent_of_the_mean_size": 10.5, "mean_absolute_difference_in_changes_between_members_as_percent_of_their_mean_size": 6.2}, "rev-vdW-DF2 against r²SCAN+rVV10": {"on_each_member's_sign": {"agree": 3, "disagree": 0}, "on_each_pair's_order": {"agree": 3, "disagree": 0}, "mean_difference": -0.6, "mean_absolute_difference_as_percent_of_the_mean_size": 15.3, "mean_absolute_difference_in_changes_between_members_as_percent_of_their_mean_size": 12.1}, "ωB97M-V against r²SCAN+rVV10": {"on_each_member's_sign": {"agree": 3, "disagree": 0}, "on_each_pair's_order": {"agree": 3, "disagree": 0}, "mean_difference": -0.31, "mean_absolute_difference_as_percent_of_the_mean_size": 7.9, "mean_absolute_difference_in_changes_between_members_as_percent_of_their_mean_size": 1.3}, "RPBE against r²SCAN+rVV10": {"on_each_member's_sign": {"agree": 3, "disagree": 0}, "on_each_pair's_order": {"agree": 3, "disagree": 0}, "mean_difference": -1.58, "mean_absolute_difference_as_percent_of_the_mean_size": 40.4, "mean_absolute_difference_in_changes_between_members_as_percent_of_their_mean_size": 33.5}}}]}